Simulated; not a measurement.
{"formula": "Ni3PtSe8", "space_group": "R-3m", "property": "electric field gradients and quadrupole couplings", "method": {"name": "r²SCAN+rVV10", "program": "our DFT code", "known_error": "In our tests on 74 crystals, 83 quadrupole couplings of various elements lay typically 10% from the measured ones, and within 25% four times in five, though small ones can be far off."}, "notes": ["The gradients are for atoms at rest. Vzz is the tensor's principal value of largest size. A coupling is the size of eQVzz/h, for the isotope's tabulated quadrupole moment Q (Stone, IAEA, INDC(NDS)-0833, 2021). A site's number counts its element's sites in the structure's order.", "Spin–orbit coupling is left out, which can move the gradients at and beside Pt. In our tests it moved some heavy elements' by next to nothing, and Bi's in Bi₂Se₃ by over half.", "The gradient at Ni is less sure than the known error says. In our repeats of gradients over 0.3 × 10²¹ V/m² that passed our other checks, our DFT code's and VASP's sizes differed by over a quarter at 17 of 48 sites of Ni and 12 of 44 of Ir, against 4% of all others."], "caution": "Some of these results are doubtful; see the notes after them.", "structure": {"cell": {"a": 7.106, "c": 16.557}, "sites": [["Ni", "9d", 0.5, 0, 0.5], ["Pt", "3b", 0, 0, 0.5], ["Se", "6c", 0, 0, 0.241], ["Se", "18h", 0.1606, 0.8394, 0.0895]], "relaxed_in": "r²SCAN+rVV10", "starting_structure": "a calculated one from the Alexandria database"}, "values": {"sites": {"Ni": {"Vzz_1e21_V_per_m2": 1.31, "asymmetry": 0.49, "Vzz_axis": "at 48° to its shortest bond (to Se)", "isotope": "61Ni", "quadrupole_coupling_size_MHz": 5.14, "highest_NQR_line_MHz": 2.67}, "Pt": {"Vzz_1e21_V_per_m2": null}, "Se1": {"Vzz_1e21_V_per_m2": 1.75, "asymmetry": 0.01}, "Se2": {"Vzz_1e21_V_per_m2": 2.7, "asymmetry": 0.91}}}, "ground_state": {"method": "r²SCAN+rVV10", "program": "our DFT code", "energy_above_hull_meV_per_atom": 37, "magnetic_order": "none"}, "notes_on_the_results": {"notes": ["In 10²¹ V/m², Vzz comes out as +7.87 (asymmetry 0.00) at Pt. That isn't given as a value, since it's what is left of large parts that cancel, on which our codes have disagreed.", "At Ni, a coarser mesh of k-points changes the gradient by 7%.", "By Löwdin's projections, Ni's d orbitals hold 8.65 electrons, and dxy + dx²−y² − (dxz + dyz)/2 − dz² is +0.01, with z along the axis of Vzz. These counts move charge from anions to cations, so they compare only between sites with like neighbours, and to about 0.03 electron. A positive imbalance makes Vzz more positive, but uneven p orbitals, which aren't counted, often outweigh it.", "At Se1 and Se2, a coarser mesh of k-points may change the gradient by up to a quarter, or by 0.04 × 10²¹ V/m² where it is small.", "Where the asymmetry is near 1, Vzz's sign and axis say little.", "The remaining notes are on the crystal's structure and ground state.", "The crystal's relaxation moved far from the starting structure.", "The crystal's relaxation began in space group C2/m with 12 atoms in the primitive cell, and ended within 0.03 Å of the higher symmetry of space group R-3m."]}, "run_times": {"this_property": ["Our DFT code, r²SCAN+rVV10 single point with electric field gradients, 2 runs (12 atoms): 21 s (7×7×7 k-mesh) and 31 s (810 k-points) on 16 vCPUs.", "Our DFT code, r²SCAN+rVV10 single point (12 atoms, 392 k-points): 30 s on 16 vCPUs (AMD EPYC).", "Together these used 22 vCPU-minutes."]}}